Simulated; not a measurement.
{"material": "amorphous Mg₀.₈Ba₀.₂O₁ on monolayer WS₂", "family": "amorphous insulators on monolayer channels", "design": {"channel": "WS2", "host": "Mg", "guest": "Ba", "share": 0.2, "nitrogen": 0}, "what": "one periodic stack of amorphous Mg₀.₈Ba₀.₂O₁ and monolayer WS₂, with two interfaces", "formula": "Ba13Mg52W12H8O69S24", "method": "A stack is periodic, with one perfect trigonal prismatic sheet of 12 formula units between the two faces of a film of the insulator. The film was melted and quenched alone by the learned potential PET-MAD, with every mass set to 25 u, and four hydrogens on each face, which extra anions balance (two H₂O in an oxide). Restraints kept it within 21 Å, the anions apart, and each hydrogen on an anion near its face. That potential, with D3's dispersion, laid the sheet on the film and set the stack's height. Then r²SCAN+rVV10 relaxed its atoms for up to about eight steps at Γ, and r²SCAN at one other k-point lined up the sheet and the film's middle by the potentials at their atoms. The insulator's edges are medians over 6 cells of the glass alone, which PET-MAD quenched and r²SCAN relaxed. They are from PBE0 with 1/ε∞ of exact exchange, in one snapshot of PET-MAD's zero-point and 300 K vibrations. The sheet is cut from the 2H crystal, as r²SCAN+rVV10 relaxes that. Its edges are the free sheet's in HSE06, each moved as spin–orbit coupling moves r²SCAN's. The code is our DFT code, but for the crystal, the spin–orbit shifts and the glass's ε∞, which are VASP's.", "check_against_measurements": {"summary": "This method failed its check, against 20 barriers for holes by photoemission on MoS₂ and WS₂ of one or more layers. A change of insulator was 1.31 eV off (root mean square), where 0.5 was allowed and predicting no change gives 1.28. The values were 1.0 eV off, and the worst, one each of TiO₂ and ZnO, 2.5 eV. Three changes of channel on silica were 0.95 eV off, against 0.57. Six conduction edges by internal photoemission were from 0.4 eV too low to 1.4 eV too high. These figures are from before hydrogen was tethered to the anions in the melt. The channel's gap, which the barrier for electrons subtracts, is unchecked, as are the density, the permittivity and the bonds.", "properties": {}}, "caveats": ["The barriers rest on the dipoles of the film's faces, which the potential and the assumed amount of hydrogen set, and the standard errors leave that out. The potential feels no long-range field, and nothing keeps a film unpolarised. So a stack's barriers are for the film's middle, between faces whose own can differ by 2 eV. An insulator that is grown on a sheet may meet it quite differently, and its screening of the sheet's gap isn't included.", "A stack has a gap if r²SCAN gives it over 0.3 eV at its one k-point. The others are averaged in, and the mean is unsound if they are the majority.", "By our own rule, a cell is partly crystallised if its cations' strongest Bragg peak is over half a perfect crystal's. Glassy ones have 0.15 to 0.4 of it, and some lie between.", "The hybrid's gaps of these glasses can miss those of real films by about 2 eV either way. Silica's is 9.9 eV against a measured 8.9 (Afanas'ev and Stesmans, 2000).", "The quick quench leaves defects in some films, such as molecules of water, or silicon with under four anions."], "this_stack": {"electron_barrier_ev": 3.47, "hole_barrier_ev": -0.166, "r2scan_gap_at_one_k_point_ev": 0.338}, "mean_of_all_stacks": {"electron_barrier_ev": 3.209, "hole_barrier_ev": 0.093, "percent_with_a_gap": 75.0}, "partly_crystallised": false, "strongest_bragg_peak_of_the_cations": 0.231, "closest_pair_across_without_hydrogen": {"atoms": "S–O", "angstrom": 2.83}, "hydrogens_on_no_anion": 0, "oxygens_with_two_or_more_hydrogens": 0, "quench_ps": 15.3, "structure_from_learned_potential": {"lattice_angstrom": [[10.97, 0.0, 0.0], [-5.485, 9.5, 0.0], [0.0, 0.0, 26.306]], "sites_fractional": [["W", 0.172, 0.6567, 0.0527], ["S", 0.8399, 0.3243, 0.996], ["S", 0.8391, 0.3238, 0.1136], ["W", 0.3408, 0.9904, 0.0519], ["S", 0.005, 0.6561, 0.9933], ["S", 0.0079, 0.6589, 0.1128], ["W", 0.1738, 0.1577, 0.0536], ["S", 0.8372, 0.8228, 0.9949], ["S", 0.8434, 0.8249, 0.1139], ["W", 0.3395, 0.4891, 0.0547], ["S", 0.0035, 0.1548, 0.9962], ["S", 0.0078, 0.1565, 0.1138], ["W", 0.5071, 0.8254, 0.0542], ["S", 0.1737, 0.4885, 0.9945], ["S", 0.1726, 0.4911, 0.113], ["W", 0.5066, 0.3244, 0.0541], ["S", 0.1725, 0.9911, 0.993], ["S", 0.1746, 0.9891, 0.1101], ["W", 0.6752, 0.6574, 0.0554], ["S", 0.3408, 0.3252, 0.9946], ["S", 0.3389, 0.3222, 0.1136], ["W", 0.8385, 0.9889, 0.0549], ["S", 0.5087, 0.6575, 0.9972], ["S", 0.5064, 0.6577, 0.1139], ["W", 0.6722, 0.1559, 0.0542], ["S", 0.3408, 0.8222, 0.9931], ["S", 0.3381, 0.8247, 0.1116], ["W", 0.8402, 0.492, 0.0542], ["S", 0.5085, 0.1594, 0.9939], ["S", 0.5041, 0.1558, 0.1128], ["W", 0.0056, 0.8223, 0.0525], ["S", 0.6733, 0.4923, 0.995], ["S", 0.6732, 0.4893, 0.1143], ["W", 0.0065, 0.3231, 0.0547], ["S", 0.6736, 0.99, 0.9948], ["S", 0.6728, 0.991, 0.1141], ["O", 0.3987, 0.6349, 0.3925], ["Mg", 0.4235, 0.5328, 0.7199], ["O", 0.7426, 0.635, 0.5843], ["Mg", 0.6497, 0.2745, 0.2948], ["Mg", 0.5252, 0.108, 0.5979], ["Mg", 0.2436, 0.5676, 0.341], ["O", 0.112, 0.8663, 0.7096], ["Mg", 0.323, 0.1046, 0.2391], ["O", 0.1635, 0.6634, 0.3003], ["O", 0.6142, 0.7835, 0.8118], ["O", 0.4491, 0.4141, 0.5577], ["O", 0.1744, 0.5199, 0.5526], ["Mg", 0.5705, 0.9004, 0.681], ["O", 0.8403, 0.4298, 0.5813], ["O", 0.912, 0.4291, 0.6887], ["O", 0.1032, 0.6259, 0.7576], ["O", 0.1939, 0.1158, 0.8017], ["O", 0.2901, 0.062, 0.442], ["Mg", 0.1375, 0.6434, 0.5082], ["Mg", 0.7435, 0.7303, 0.6444], ["O", 0.819, 0.8904, 0.2413], ["O", 0.7081, 0.5091, 0.4475], ["O", 0.9613, 0.8651, 0.4367], ["Ba", 0.3261, 0.6802, 0.2279], ["Mg", 0.0552, 0.9814, 0.6707], ["Mg", 0.4704, 0.9489, 0.301], ["Mg", 0.6275, 0.4296, 0.5837], ["Mg", 0.4629, 0.7736, 0.444], ["O", 0.3044, 0.4573, 0.7963], ["Mg", 0.0473, 0.0931, 0.8515], ["Mg", 0.6914, 0.4838, 0.3724], ["Mg", 0.238, 0.2689, 0.7525], ["O", 0.8973, 0.8797, 0.7743], ["Mg", 0.4381, 0.3872, 0.2898], ["Mg", 0.5025, 0.5725, 0.8266], ["O", 0.5302, 0.4147, 0.8624], ["O", 0.0783, 0.3952, 0.3618], ["O", 0.7334, 0.0029, 0.7263], ["Ba", 0.3499, 0.7722, 0.8224], ["Mg", 0.1948, 0.855, 0.3005], ["Mg", 0.6116, 0.4303, 0.7017], ["O", 0.1142, 0.5159, 0.8524], ["Ba", 0.4342, 0.6561, 0.5758], ["Mg", 0.616, 0.1439, 0.385], ["Mg", 0.0257, 0.0157, 0.2742], ["O", 0.7872, 0.6302, 0.6947], ["O", 0.0081, 0.5184, 0.4569], ["Mg", 0.805, 0.8628, 0.8398], ["O", 0.5411, 0.9792, 0.4285], ["Mg", 0.9199, 0.6314, 0.5863], ["O", 0.8132, 0.2431, 0.4045], ["Ba", 0.2135, 0.9683, 0.5318], ["Ba", 0.4248, 0.1067, 0.7199], ["Mg", 0.7725, 0.2949, 0.6406], ["O", 0.5496, 0.2742, 0.3606], ["O", 0.8428, 0.3941, 0.3103], ["O", 0.0103, 0.1263, 0.4844], ["Ba", 0.4783, 0.3228, 0.4719], ["O", 0.2719, 0.1871, 0.2974], ["O", 0.2247, 0.2356, 0.3961], ["O", 0.3944, 0.3439, 0.7031], ["Mg", 0.9124, 0.641, 0.4539], ["Mg", 0.7851, 0.7163, 0.2791], ["O", 0.3426, 0.9394, 0.2467], ["O", 0.5863, 0.2912, 0.6395], ["O", 0.011, 0.7224, 0.5237], ["O", 0.4147, 0.6101, 0.8867], ["O", 0.571, 0.712, 0.6795], ["Mg", 0.0288, 0.3261, 0.6951], ["O", 0.9651, 0.2687, 0.6254], ["O", 0.0901, 0.669, 0.636], ["Ba", 0.1727, 0.3931, 0.4534], ["O", 0.9028, 0.6118, 0.3722], ["O", 0.5239, 0.8069, 0.2888], ["O", 0.3421, 0.9669, 0.3501], ["Mg", 0.9741, 0.6492, 0.7016], ["O", 0.2244, 0.0398, 0.6263], ["Ba", 0.2437, 0.2831, 0.6169], ["Mg", 0.8408, 0.0732, 0.647], ["O", 0.2268, 0.4903, 0.6985], ["Mg", 0.087, 0.9076, 0.7795], ["O", 0.6649, 0.1006, 0.313], ["Mg", 0.914, 0.7967, 0.369], ["O", 0.589, 0.5461, 0.7667], ["Mg", 0.2449, 0.8708, 0.6408], ["Mg", 0.1131, 0.0667, 0.4376], ["O", 0.842, 0.4732, 0.8227], ["Mg", 0.3367, 0.9232, 0.4208], ["O", 0.135, 0.0469, 0.2122], ["Ba", 0.3619, 0.0977, 0.868], ["Mg", 0.2398, 0.4498, 0.8698], ["O", 0.8553, 0.0623, 0.8338], ["O", 0.6183, 0.5463, 0.3133], ["O", 0.3248, 0.4794, 0.2964], ["Mg", 0.9395, 0.4504, 0.3888], ["O", 0.5205, 0.0283, 0.8221], ["O", 0.6643, 0.0749, 0.634], ["O", 0.7509, 0.8187, 0.3445], ["O", 0.1479, 0.8345, 0.8385], ["O", 0.953, 0.1193, 0.3132], ["O", 0.8658, 0.6234, 0.2382], ["Mg", 0.1368, 0.4729, 0.7784], ["O", 0.5875, 0.83, 0.5052], ["Mg", 0.7325, 0.9531, 0.2951], ["Mg", 0.8388, 0.3724, 0.7563], ["O", 0.3755, 0.8489, 0.6923], ["O", 0.9665, 0.292, 0.7687], ["Mg", 0.1645, 0.2818, 0.3312], ["O", 0.5194, 0.2849, 0.2415], ["O", 0.0675, 0.1564, 0.7052], ["O", 0.3808, 0.9112, 0.5808], ["O", 0.0102, 0.8421, 0.3043], ["O", 0.5609, 0.1593, 0.5255], ["Mg", 0.4938, 0.953, 0.5119], ["O", 0.6397, 0.3121, 0.7517], ["Mg", 0.031, 0.6288, 0.8272], ["Mg", 0.3338, 0.1464, 0.3651], ["O", 0.3089, 0.7951, 0.4773], ["O", 0.1346, 0.2597, 0.893], ["Mg", 0.9176, 0.078, 0.7579], ["Ba", 0.829, 0.279, 0.5064], ["Ba", 0.8345, 0.8535, 0.5262], ["Mg", 0.715, 0.7396, 0.7439], ["O", 0.9668, 0.909, 0.8841], ["Mg", 0.9589, 0.5928, 0.2984], ["Mg", 0.0342, 0.4706, 0.6077], ["O", 0.8825, 0.9262, 0.6294], ["Mg", 0.887, 0.2496, 0.3297], ["Ba", 0.8796, 0.2902, 0.8718], ["Mg", 0.2147, 0.6604, 0.6956], ["Mg", 0.6587, 0.4401, 0.8052], ["Mg", 0.665, 0.9862, 0.7976], ["Mg", 0.5338, 0.6659, 0.3354], ["Ba", 0.8001, 0.0033, 0.4166], ["H", 0.565, 0.3274, 0.2099], ["H", 0.8154, 0.5464, 0.2153], ["H", 0.0918, 0.9642, 0.1914], ["H", 0.8147, 0.8914, 0.205], ["H", 0.1256, 0.2398, 0.9288], ["H", 0.5626, 0.4353, 0.897], ["H", 0.4582, 0.6423, 0.9193], ["H", 0.0243, 0.8657, 0.8762]]}, "structure_after_r2scan": {"lattice_angstrom": [[10.97, 0.0, 0.0], [-5.485, 9.5, 0.0], [0.0, 0.0, 26.306]], "sites_fractional": [["W", 0.1879, 0.6214, 0.0546], ["S", 0.856, 0.2888, 0.9972], ["S", 0.8544, 0.2875, 0.1161], ["W", 0.3557, 0.9563, 0.0537], ["S", 0.0204, 0.6209, 0.9955], ["S", 0.0236, 0.623, 0.1154], ["W", 0.1879, 0.1209, 0.0559], ["S", 0.8532, 0.7869, 0.9967], ["S", 0.8581, 0.7889, 0.1167], ["W", 0.3552, 0.4549, 0.0561], ["S", 0.0184, 0.1188, 0.9978], ["S", 0.0223, 0.1211, 0.1163], ["W", 0.5226, 0.7886, 0.0554], ["S", 0.1878, 0.453, 0.9963], ["S", 0.1887, 0.4563, 0.1155], ["W", 0.5221, 0.2883, 0.0561], ["S", 0.1871, 0.9556, 0.9946], ["S", 0.1911, 0.9545, 0.1137], ["W", 0.6902, 0.6222, 0.0576], ["S", 0.3558, 0.2888, 0.9964], ["S", 0.3543, 0.2872, 0.1158], ["W", 0.8543, 0.9532, 0.0568], ["S", 0.525, 0.621, 0.9978], ["S", 0.5211, 0.6223, 0.1163], ["W", 0.6881, 0.1212, 0.0559], ["S", 0.3558, 0.7877, 0.9947], ["S", 0.3551, 0.7912, 0.1129], ["W", 0.8558, 0.4556, 0.0565], ["S", 0.5242, 0.1245, 0.9952], ["S", 0.5202, 0.1199, 0.1151], ["W", 0.022, 0.7883, 0.0552], ["S", 0.6893, 0.4563, 0.997], ["S", 0.6886, 0.4536, 0.1165], ["W", 0.0216, 0.2876, 0.0567], ["S", 0.6897, 0.9549, 0.9961], ["S", 0.687, 0.9545, 0.1158], ["O", 0.3989, 0.6532, 0.3881], ["Mg", 0.4226, 0.5437, 0.7196], ["O", 0.7298, 0.622, 0.5829], ["Mg", 0.6514, 0.2958, 0.2918], ["Mg", 0.5322, 0.1065, 0.5983], ["Mg", 0.2402, 0.5828, 0.3393], ["O", 0.0998, 0.8662, 0.7102], ["Mg", 0.3232, 0.1216, 0.2362], ["O", 0.1654, 0.6824, 0.2986], ["O", 0.5947, 0.7858, 0.8434], ["O", 0.4427, 0.3704, 0.5529], ["O", 0.1718, 0.5354, 0.549], ["Mg", 0.5716, 0.9029, 0.6852], ["O", 0.8412, 0.435, 0.5803], ["O", 0.9015, 0.4318, 0.6901], ["O", 0.101, 0.6341, 0.7607], ["O", 0.1886, 0.1155, 0.7985], ["O", 0.2966, 0.0863, 0.4409], ["Mg", 0.134, 0.6596, 0.505], ["Mg", 0.7298, 0.7238, 0.6414], ["O", 0.8221, 0.9106, 0.2379], ["O", 0.7089, 0.5722, 0.4442], ["O", 0.9729, 0.8838, 0.4331], ["Ba", 0.3198, 0.6804, 0.2286], ["Mg", 0.0474, 0.9842, 0.6707], ["Mg", 0.4711, 0.966, 0.2954], ["Mg", 0.6278, 0.4144, 0.5817], ["Mg", 0.456, 0.7879, 0.4411], ["O", 0.2852, 0.4464, 0.8021], ["Mg", 0.0406, 0.0873, 0.8501], ["Mg", 0.6844, 0.5137, 0.3708], ["Mg", 0.2259, 0.2741, 0.7519], ["O", 0.8893, 0.8795, 0.7834], ["Mg", 0.4338, 0.4054, 0.2867], ["Mg", 0.4836, 0.5758, 0.833], ["O", 0.5336, 0.4289, 0.8639], ["O", 0.076, 0.411, 0.3603], ["O", 0.6955, 0.9507, 0.7431], ["Ba", 0.3363, 0.7801, 0.8484], ["Mg", 0.1964, 0.8734, 0.2981], ["Mg", 0.605, 0.4271, 0.6969], ["O", 0.0948, 0.5087, 0.8573], ["Ba", 0.4171, 0.7054, 0.5812], ["Mg", 0.6099, 0.156, 0.38], ["Mg", 0.0304, 0.0359, 0.2713], ["O", 0.7747, 0.6309, 0.6958], ["O", 0.0024, 0.5334, 0.4548], ["Mg", 0.7962, 0.8603, 0.8494], ["O", 0.536, 0.9954, 0.4256], ["Mg", 0.9159, 0.6367, 0.5846], ["O", 0.8054, 0.2612, 0.3999], ["Ba", 0.2008, 0.9883, 0.5315], ["Ba", 0.4049, 0.1064, 0.719], ["Mg", 0.7766, 0.2991, 0.6394], ["O", 0.5537, 0.2999, 0.3577], ["O", 0.8488, 0.4088, 0.2968], ["O", 0.0112, 0.1533, 0.4777], ["Ba", 0.5124, 0.3262, 0.4705], ["O", 0.2666, 0.2022, 0.2925], ["O", 0.2248, 0.2534, 0.3908], ["O", 0.3904, 0.3524, 0.7038], ["Mg", 0.9189, 0.6627, 0.4493], ["Mg", 0.7859, 0.7357, 0.2753], ["O", 0.3398, 0.9544, 0.2419], ["O", 0.5856, 0.2851, 0.6405], ["O", 0.0062, 0.7348, 0.5227], ["O", 0.3822, 0.5839, 0.8991], ["O", 0.5586, 0.7117, 0.6738], ["Mg", 0.0189, 0.3302, 0.6956], ["O", 0.9697, 0.2823, 0.6226], ["O", 0.0862, 0.673, 0.636], ["Ba", 0.1942, 0.4189, 0.4505], ["O", 0.8965, 0.6213, 0.3674], ["O", 0.5254, 0.8241, 0.2839], ["O", 0.3474, 0.9917, 0.346], ["Mg", 0.9649, 0.6504, 0.7012], ["O", 0.2191, 0.0479, 0.6283], ["Ba", 0.2561, 0.2999, 0.6169], ["Mg", 0.8553, 0.082, 0.6335], ["O", 0.2187, 0.4942, 0.703], ["Mg", 0.078, 0.9036, 0.7808], ["O", 0.663, 0.1177, 0.3091], ["Mg", 0.9146, 0.8144, 0.3659], ["O", 0.5779, 0.5781, 0.7708], ["Mg", 0.2372, 0.8757, 0.6376], ["Mg", 0.1168, 0.0886, 0.4348], ["O", 0.8299, 0.482, 0.8212], ["Mg", 0.331, 0.9408, 0.4171], ["O", 0.1317, 0.0451, 0.2065], ["Ba", 0.3671, 0.1367, 0.8643], ["Mg", 0.2159, 0.4336, 0.873], ["O", 0.8502, 0.066, 0.8396], ["O", 0.6141, 0.5673, 0.3086], ["O", 0.3136, 0.4912, 0.2913], ["Mg", 0.9382, 0.4638, 0.3876], ["O", 0.5205, 0.0395, 0.8362], ["O", 0.6729, 0.0741, 0.6378], ["O", 0.7539, 0.8396, 0.3415], ["O", 0.1348, 0.8348, 0.8428], ["O", 0.953, 0.1391, 0.3079], ["O", 0.8646, 0.6412, 0.2334], ["Mg", 0.1265, 0.4751, 0.7809], ["O", 0.5728, 0.8392, 0.5035], ["Mg", 0.736, 0.9744, 0.2919], ["Mg", 0.8206, 0.3734, 0.7563], ["O", 0.3745, 0.8577, 0.6847], ["O", 0.947, 0.2917, 0.7699], ["Mg", 0.1581, 0.297, 0.3277], ["O", 0.5167, 0.3026, 0.2388], ["O", 0.0451, 0.154, 0.7055], ["O", 0.3745, 0.9237, 0.5759], ["O", 0.0113, 0.8591, 0.3007], ["O", 0.5905, 0.1743, 0.528], ["Mg", 0.4936, 0.9741, 0.506], ["O", 0.621, 0.3193, 0.7538], ["Mg", 0.0205, 0.6306, 0.8279], ["Mg", 0.3358, 0.1694, 0.3619], ["O", 0.3012, 0.8101, 0.4726], ["O", 0.1523, 0.2449, 0.8951], ["Mg", 0.8949, 0.0759, 0.7608], ["Ba", 0.8574, 0.2919, 0.5065], ["Ba", 0.7897, 0.8049, 0.5145], ["Mg", 0.7184, 0.7586, 0.7422], ["O", 0.9655, 0.9154, 0.8923], ["Mg", 0.9593, 0.609, 0.2947], ["Mg", 0.0376, 0.4829, 0.6057], ["O", 0.8755, 0.9194, 0.6275], ["Mg", 0.8851, 0.2679, 0.325], ["Ba", 0.8478, 0.2869, 0.8685], ["Mg", 0.2153, 0.6727, 0.6999], ["Mg", 0.6536, 0.4661, 0.802], ["Mg", 0.6464, 0.9714, 0.8129], ["Mg", 0.5407, 0.6932, 0.3333], ["Ba", 0.8014, 0.025, 0.4159], ["H", 0.5672, 0.3489, 0.2083], ["H", 0.8066, 0.5478, 0.2203], ["H", 0.0945, 0.9466, 0.1993], ["H", 0.8192, 0.9164, 0.2017], ["H", 0.1207, 0.2156, 0.9293], ["H", 0.5807, 0.4562, 0.8962], ["H", 0.4673, 0.6508, 0.9157], ["H", 0.0216, 0.8716, 0.8815]]}, "definitions": "The barrier for holes is the channel's valence edge less the insulator's, and that for electrons is the insulator's conduction edge less the channel's. By our own rule, the glass's valence edge passes over one filled level for every 20 anions, which in oxides usually puts it 0.2 to 0.7 eV under the highest, and with nitrogen can put it further. Its conduction edge passes over up to as many empty levels that are spread over fewer than ten atoms.", "run_times": ["r²SCAN and HSE06 on the channel in our DFT code, 2 runs (3 to 12 atoms): 22 to 28 s each on 16 vCPUs (AMD EPYC, Intel Xeon).", "melt, quench and vibrations of the glass with PET-MAD, 6 runs (120 atoms): 1,067 to 2,972 s each on 4 vCPUs (AMD EPYC, Intel Xeon).", "r²SCAN relaxation of the glass in our DFT code, 6 runs (120 atoms): 136 to 436 s each on 16 vCPUs (AMD EPYC, Intel Xeon).", "levels of the glass in our DFT code, once with HSE06 and twice with dielectric-dependent PBE0, 6 runs (120 atoms): 425 to 1,077 s each on 16 vCPUs (AMD EPYC, Intel Xeon).", "melt and quench of the film with PET-MAD, 16 runs (142 atoms): 2,231 to 6,253 s each on 4 vCPUs (AMD EPYC).", "relaxation of the sheet on the film with PET-MAD and D3, 16 runs (178 atoms): 315 to 728 s each on 4 vCPUs (AMD EPYC).", "r²SCAN+rVV10 relaxation of the stack in our DFT code, 16 runs (178 atoms): 97 to 326 s each on 16 vCPUs (AMD EPYC, Intel Xeon)."]}